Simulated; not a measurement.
{"formula": "C28H12F4N4O2S2", "space_group": "P-1", "property": "electric field gradients and quadrupole couplings", "method": {"name": "r²SCAN+rVV10", "program": "dft", "known_error": "In our tests on 74 crystals, 83 quadrupole couplings of various elements lay typically 10% from the measured ones, and within 25% four times in five, though small ones can be far off."}, "notes": ["The gradients are for atoms at rest. Vzz is the tensor's principal value of largest size. A coupling is the size of eQVzz/h, for the isotope's tabulated quadrupole moment Q (Stone, IAEA, INDC(NDS)-0833, 2021). A site's number counts its element's sites in the structure's order.", "Our tests had no ²H, and no ¹⁴N in a molecule. Where water or a CH₃, NH₃ or NH₄ group turns, a measured coupling is an average, and can be far smaller."], "caution": "Some of these results are doubtful; see the notes after them.", "structure": {"cell": {"a": 6.832, "b": 7.852, "c": 11.515, "alpha": 70.54, "beta": 84.83, "gamma": 74.28}, "sites": [["C", "2i", 0.0022, 0.2368, 0.2734], ["C", "2i", 0.0288, 0.5415, 0.6104], ["C", "2i", 0.0541, 0.5807, 0.7172], ["C", "2i", 0.0602, 0.3177, 0.4997], ["C", "2i", 0.0883, 0.3567, 0.6027], ["C", "2i", 0.1349, 0.441, 0.8281], ["C", "2i", 0.2565, 0.8968, 0.9849], ["C", "2i", 0.3349, 0.5978, 0.1358], ["C", "2i", 0.3522, 0.67, 0.2281], ["C", "2i", 0.3892, 0.4026, 0.1575], ["C", "2i", 0.4292, 0.5444, 0.3424], ["C", "2i", 0.4593, 0.5795, 0.4515], ["C", "2i", 0.4705, 0.2782, 0.2687], ["C", "2i", 0.4917, 0.3485, 0.3618], ["H", "2i", 0.1568, 0.9652, 0.0445], ["H", "2i", 0.1961, 0.9557, 0.8918], ["H", "2i", 0.307, 0.8185, 0.2145], ["H", "2i", 0.3663, 0.3541, 0.0834], ["H", "2i", 0.409, 0.9155, -0.0136], ["H", "2i", 0.485, 0.8708, 0.7166], ["O", "2i", 0.2667, 0.7021, 0.0215], ["N", "2i", 0.046, 0.0924, 0.2584], ["N", "2i", 0.1999, 0.3328, 0.9212], ["S", "2i", 0.4121, 0.7818, 0.4906], ["F", "2i", 0.1221, 0.1416, 0.5015], ["F", "2i", 0.177, 0.2163, 0.6994]], "relaxed_in": "r²SCAN+rVV10", "starting_structure": "a measured one from the Crystallography Open Database"}, "values": {"sites": {"C1": {"Vzz_1e21_V_per_m2": -3.01, "asymmetry": 0.03}, "C2": {"Vzz_1e21_V_per_m2": 1.84, "asymmetry": 0.06}, "C3": {"Vzz_1e21_V_per_m2": 1.01, "asymmetry": 0.46}, "C4": {"Vzz_1e21_V_per_m2": 3.82, "asymmetry": 0.6}, "C5": {"Vzz_1e21_V_per_m2": 3.95, "asymmetry": 0.54}, "C6": {"Vzz_1e21_V_per_m2": -2.95, "asymmetry": 0.07}, "C7": {"Vzz_1e21_V_per_m2": 4.71, "asymmetry": 0.09}, "C8": {"Vzz_1e21_V_per_m2": -3.35, "asymmetry": 0.09}, "C9": {"Vzz_1e21_V_per_m2": 1.53, "asymmetry": 0.38}, "C10": {"Vzz_1e21_V_per_m2": 2.93, "asymmetry": 0.27}, "C11": {"Vzz_1e21_V_per_m2": 2.02, "asymmetry": 0.52}, "C12": {"Vzz_1e21_V_per_m2": -1.89, "asymmetry": 0.33}, "C13": {"Vzz_1e21_V_per_m2": 2.53, "asymmetry": 0.27}, "C14": {"Vzz_1e21_V_per_m2": -2.44, "asymmetry": 0.11}, "H1": {"Vzz_1e21_V_per_m2": 2.71, "asymmetry": 0.07, "isotope": "2H", "quadrupole_coupling_size_MHz": 0.187, "highest_NQR_line_MHz": 0.143}, "H2": {"Vzz_1e21_V_per_m2": 2.77, "asymmetry": 0.08, "isotope": "2H", "quadrupole_coupling_size_MHz": 0.191, "highest_NQR_line_MHz": 0.147}, "H3": {"Vzz_1e21_V_per_m2": 2.84, "asymmetry": 0.11, "isotope": "2H", "quadrupole_coupling_size_MHz": 0.196, "highest_NQR_line_MHz": 0.153}, "H4": {"Vzz_1e21_V_per_m2": 2.78, "asymmetry": 0.07, "isotope": "2H", "quadrupole_coupling_size_MHz": 0.192, "highest_NQR_line_MHz": 0.147}, "H5": {"Vzz_1e21_V_per_m2": 2.7, "asymmetry": 0.08, "isotope": "2H", "quadrupole_coupling_size_MHz": 0.187, "highest_NQR_line_MHz": 0.144}, "H6": {"Vzz_1e21_V_per_m2": 2.87, "asymmetry": 0.07, "isotope": "2H", "quadrupole_coupling_size_MHz": 0.198, "highest_NQR_line_MHz": 0.152}, "O": {"Vzz_1e21_V_per_m2": 17.0, "asymmetry": 0.65, "isotope": "17O", "quadrupole_coupling_size_MHz": 10.5, "highest_NQR_line_MHz": 2.94}, "N1": {"Vzz_1e21_V_per_m2": -7.95, "asymmetry": 0.15, "Vzz_axis": "towards a neighbouring C", "isotope": "14N", "quadrupole_coupling_size_MHz": 3.93, "highest_NQR_line_MHz": 3.09}, "N2": {"Vzz_1e21_V_per_m2": -8.06, "asymmetry": 0.11, "Vzz_axis": "towards a neighbouring C", "isotope": "14N", "quadrupole_coupling_size_MHz": 3.98, "highest_NQR_line_MHz": 3.09}, "S": {"Vzz_1e21_V_per_m2": 18.7, "asymmetry": 0.94, "isotope": "33S", "quadrupole_coupling_size_MHz": 31.4, "highest_NQR_line_MHz": 17.9}, "F1": {"Vzz_1e21_V_per_m2": 28.6, "asymmetry": 0.16}, "F2": {"Vzz_1e21_V_per_m2": 28.6, "asymmetry": 0.16}}}, "ground_state": {"method": "r²SCAN+rVV10", "program": "dft", "energy_above_hull_meV_per_atom": 408, "magnetic_order": "none"}, "notes_on_the_results": {"notes": ["By Löwdin's projections, N1's p orbital along the axis of Vzz holds 1.49 electrons, and the two across it 1.10 each on average; N2's p orbital along the axis of Vzz holds 1.49 electrons, and the two across it 1.09 each on average. These counts move charge from anions to cations, so they compare only between sites with like neighbours, and to about 0.03 electron. In our tests such counts followed large changes of a gradient, but not always those of about 10%.", "Where the asymmetry is near 1, Vzz's sign and axis say little.", "The remaining notes are on the crystal's structure and ground state.", "Its volume ends 7% smaller than in the measured structure from which it began. The calculation leaves out thermal and zero-point expansion.", "In r²SCAN+rVV10, a gap as narrow as this crystal's is often half the real one, or less."]}, "run_times": {"this_property": ["r²SCAN+rVV10 single point with electric field gradients (52 atoms, 90 k-points): 22 s on 16 vCPUs (AMD EPYC).", "r²SCAN+rVV10 single point (52 atoms, 90 k-points): 45 s on 16 vCPUs (AMD EPYC).", "Together these used 18 vCPU-minutes."]}}